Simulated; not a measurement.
{"formula": "InP", "space_group": "F-43m", "property": "sound speeds, the Debye temperature, and rough estimates of the thermal conductivity", "method": {"name": "Christoffel's equation for sound, starting from the crystal as relaxed in rev-vdW-DF2", "program": "VASP 6.6.1", "run_in": "rev-vdW-DF2", "by_quantity": ["Debye temperature, longitudinal speed of sound, transverse speed of sound: rev-vdW-DF2, from the elastic constants"], "in_general": "The elastic constants, from strained cells in the ground state's own method, give the speeds and the Debye temperature. Cahill's model gives the conductivity of a glass, and Slack's formula a rough one for the crystal, with no scattering calculated and the anharmonicity guessed from Poisson's ratio. In our test on 51 measured crystals, with r²SCAN's elastic constants, Slack's was typically off by a factor of 2.6, either way. The ground state's own program gives the stresses. Our own scripts fit the elastic constants to them, and apply the published formulas."}, "values": {"longitudinal_sound_speed_of_a_polycrystal_in_km/s": 4.69, "shear_sound_speed_of_a_polycrystal_in_km/s": 2.56, "Debye_mean_of_the_sound_speeds_in_km/s": 2.83, "highest_sound_speed_in_any_direction_in_km/s": 5.0, "lowest_sound_speed_in_any_direction_in_km/s": 2.06, "acoustic_impedance_of_a_polycrystal_in_MRayl": 21.8, "Debye_temperature_from_the_elastic_constants_in_K": 284, "least_lattice_thermal_conductivity_at_300_K_by_Cahill's_model_in_W/(m_K)": 0.58, "lattice_thermal_conductivity_at_300_K_by_Slack's_formula_in_W/(m_K)": 11.3}, "structure": {"cell": {"a": 5.926}, "sites": [["In", "4a", 0, 0, 0], ["P", "4c", 0.25, 0.25, 0.25]], "relaxed_in": "rev-vdW-DF2", "starting_structure": "a measured one from the Crystallography Open Database"}, "notes_on_the_results": {"notes": ["Sound, from the elastic constants by VASP's rev-vdW-DF2: in a polycrystal 4.69 km/s lengthwise and 2.56 in shear, from a bulk modulus of 61.8 GPa, a shear modulus of 30.5 GPa and a density of 4.65 g/cm³. Its acoustic impedance is 21.8 MRayl.", "The three waves' speeds in km/s are 4.35, 2.96 and 2.96 along a. Over all directions they range from 2.06 to 5.00.", "Debye temperature: 284 K, from a mean speed of 2.83 km/s, which is over the single crystal's directions and weights the slowest waves most.", "Cahill's model gives 0.58 W/(m K) at 300 K for the conductivity that its lattice would have as a glass, which is roughly the least that it could have.", "Slack's formula gives 11 W/(m K) at 300 K, for 2 atoms in the primitive cell and a Grüneisen parameter of 1.70, which is only guessed from Poisson's ratio, 0.29. No scattering of phonons was calculated."]}, "run_times": {"this_calculation": ["The learned potential PET-OMat, finite-difference Hessian to precondition DFT's relaxation, 2 runs (2 atoms): 10 s each on 4 vCPUs (AMD EPYC).", "VASP, rev-vdW-DF2 relaxation in a fixed cell for the elastic constants, 2 runs (2 atoms, 20×20×20 k-mesh, 2 steps): 2.0 to 3.4 min each on 16 vCPUs (AMD EPYC).", "Together these used 88 vCPU-minutes."]}}